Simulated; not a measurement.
{"formula": "InGa3P4", "space_group": "P-43m", "property": "barrier to an ion's migration", "of": {"ion": "In", "charge": 3, "mechanism": "interstitial", "path": "the easiest"}, "method": {"name": "r²SCAN in a supercell, on paths from nudged elastic bands in the learned potential PET-MAD", "program": "The DFT code, with UPET 0.3.1 and ASE 3.30 for the paths", "known_error": "For insulators' own interstitials we have compared only four barriers with measurements, and plain r²SCAN was 0.2 to 0.4 eV too low for F in three fluorites, and 0.06 for Ag in AgBr."}, "notes": ["The barrier is the least energy, above the lowest form of one isolated interstitial, at which the hops that were found join into an endless path. The energy to make the interstitial, its binding to other defects, and zero-point motion are left out.", "The potential's own values, the hops' lengths and the size corrections come from structures that the learned potential PET-MAD relaxed and DFT didn't. The potential was trained on r²SCAN, and has no notion of charge.", "Each energy has its own size correction, for the strain between the defect and its periodic copies, which the potential finds in a cell of 256 atoms.", "The search follows a limited number of forms and hops, and can miss a lower path.", "Fixed settings of the search for hops, unless a run says otherwise: BFGS relaxes the defect's forms to 0.015 eV/Å or for 150 steps, whichever comes first. A band starts with 5 to 9 images between its ends, and has springs of 1 eV/Å² and the improved tangent. FIRE moves it to 0.3 eV/Å or for 25 steps, and then, with its top image climbing and looser limits for the others, to 0.04 eV/Å or for 80 steps. A band that passes a resting place is split there. A top image that hasn't settled is then moved on its own, by BFGS. A hop is given up if its ends relax to other places, if over 0.12 eV/Å is left on its top image, or if an atom jumps over 2.2 Å between images. In a larger cell BFGS relaxes each form and saddle to 0.01 eV/Å or for 110 steps, with a saddle kept from moving along its band. Any band still running 120 minutes into the search is stopped, and so is any relaxation at 180 minutes.", "Fixed settings of DFT's correction of a hop: it takes up to 10 quasi-Newton steps, which start from the potential's force constants and move no atom over 0.2 Å. They end once the next is predicted to change the energy by under 0.02 eV, or 0.06 after the last that is allowed, and that change is added. A saddle whose first forces reach 0.15 eV/Å (rms) is also tested by a step off it, if any step is left.", "The remaining notes are on the crystal's structure and ground state.", "The gap in r²SCAN is typically 20 to 30% too narrow, by our tests."], "values": {"barrier_eV": 0.85, "path_crosses_the_crystal": "in all three directions", "hops_calculated_in_DFT": [{"between": "form A and form B", "length_Å": 2.39, "direction": "along ⟨111⟩", "saddle_above_the_lowest_form_eV": 0.85}, {"between": "form C and form B", "length_Å": 2.42, "direction": "along ⟨111⟩", "saddle_above_the_lowest_form_eV": 0.91}, {"between": "form B and form B", "atoms_move_by_Å": [2.4, 2.4], "saddle_above_the_lowest_form_eV": 1.01}], "energy_above_the_lowest_form_eV": {"form C": 0.0, "form A": 0.05}, "neighbours_of_the_moving_ion": {"at_the_limiting_saddle": "3 P at 2.49 Å and 2 Ga at 2.68 Å", "nearest_other_atom_there": "In at 2.79 Å", "nearest_P_there_had_they_not_moved": "2.29 to 2.40 Å"}, "size_correction_in_the_barrier_eV": 0.1, "by_the_learned_potential_alone": {"barrier_eV": 0.97, "energies_along_the_limiting_hop_without_size_correction_eV": [0.0, 0.18, 0.68, 0.97, 0.77, 0.35, 0.19], "limiting_hop_bows_by_Å": 0.0}}, "structure": {"cell": {"a": 5.566}, "sites": [["In", "1a", 0, 0, 0], ["Ga", "3c", 0, 0.5, 0.5], ["P", "4e", 0.2602, 0.2602, 0.2602]], "relaxed_in": "r²SCAN", "starting_structure": "an ordered model of a disordered alloy, made by putting other elements into a structure from the Materials Project or the Crystallography Open Database and relaxing it with the learned potential PET-OMat"}, "ground_state": {"method": "r²SCAN", "program": "dft", "energy_above_hull_meV_per_atom": 25, "magnetic_order": "none"}, "notes_on_the_results": {"notes": ["The supercell has 64 atoms and repeats every 11.1 Å, with the crystal's lattice held. The interstitial is made by adding In³⁺, against a uniform background charge, so no polaron goes with it. A real interstitial may take a lower charge than that.", "As the potential relaxes it, without DFT, the interstitial can rest in several forms. Form A is at (0.00, 0.00, 0.50), with 4 P at 2.56 Å and 4 Ga at 2.93 Å. Form B, which is 0.23 eV higher, is at (0.25, 0.25, 0.75), with 3 Ga at 2.65 Å and 6 P at 2.81 to 2.89 Å. Form C, which is 0.10 eV higher, is at (0.50, 0.50, 0.50), with 4 P at 2.47 Å and 6 Ga at 2.96 Å.", "On the potential's interstitial and saddle, r²SCAN found forces of 0.23 eV/Å (rms). Relaxing them in r²SCAN moved atoms by up to 0.09 Å. That took 1 step for the interstitial and 2 steps for the saddle.", "In the supercell the potential has 0.96 eV for the saddle that limits its own easiest path, and on the same structures, with no atom moved, a second potential, PET-OMat, has 0.65 eV."]}, "run_times": {"this_property": ["The learned potential PET-MAD, relaxations and nudged elastic bands for an interstitial's hops (65 atoms, at least 3 paths, minima and saddles relaxed again with 257 atoms): 1.7 min on 16 vCPUs (Intel Xeon).", "The learned potential PET-MAD, finite-difference Hessian to precondition DFT's steps, 5 runs (65 atoms): 44 to 48 s each on 4 vCPUs, summing to 3.8 min.", "r²SCAN single point, 17 runs (65 atoms, 1 k-point, charged cell): 19 to 39 s each on 4 vCPUs, summing to 6.9 min.", "Together these used 70 vCPU-minutes."]}}